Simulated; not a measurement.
{"formula": "CaRhZnGe2", "space_group": "I-4m2", "property": "orbital make-up of the electronic states", "method": {"name": "r²SCAN, with Löwdin's projections of the states", "program": "our DFT code", "known_error": "In our tests on 61 crystals, our DFT code and VASP agreed within 0.05 eV on a centre and 1 point on a share nine times in ten, but another choice of orbitals often changes a share by 10 to 60% of itself, and typically moves a centre by 0.1 eV, or by 0.3 for an early metal's d and 0.7 for a metal's p."}, "notes": ["Our DFT code projects the states on free atoms' orbitals, made orthogonal by Löwdin's method, and our own script averages over energy, so counts and shares are approximate.", "A shell's centre is the mean energy of the middle 80% of its filled states, over all its element's atoms, and its marks are the means around their 10% and 90% points. Its count includes its share of the bonds, so a formally empty shell has one too.", "In our tests against measurement (in arXiv:1505.05245 and arXiv:2007.11150), r²SCAN put the d states of Zn and Cd 1.6 to 3.2 eV too high.", "Energies are from the Fermi level, and states are counted down to −12 eV, or −17 for Zn 3d, Ge 4s and Ge 4p. A shell may have gaps between its marks, so its centre is a mean and needn't be a level. Weight in a distant band can pull a mark far out, and the centre too.", "Densities of states are of both spins, and are converged to about 5%, except beside narrow peaks and in dips. Those at the Fermi level are averaged over about 0.1 eV, so beside a steep edge they take in its tail.", "The rest of the states lies in shells that aren't named, such as most elements' outer s, or in no orbital, as between the atoms. Most metals' empty p shells aren't projected on, so their neighbours' counts and shares take in part of that weight.", "The empty d shell of Ca is projected on for the shares, and not for the counts.", "The d shell of Ca is wide enough to take in part of the neighbours' states, so its weight at the Fermi level can be too high."], "structure": {"cell": {"a": 4.123, "c": 10.678}, "sites": [["Ca", "2a", 0, 0, 0], ["Rh", "2c", 0, 0.5, 0.25], ["Zn", "2d", 0, 0.5, 0.75], ["Ge", "4e", 0, 0, 0.3812]], "relaxed_in": "r²SCAN", "starting_structure": "a calculated one from the Alexandria database"}, "values": {"filled_shells": {"Rh 4d": {"electrons_per_atom": 8.5, "centre_eV": -2.53, "lower_mark_eV": -4.4, "upper_mark_eV": -0.8}, "Zn 3d": {"electrons_per_atom": 9.9, "centre_eV": -7.75, "lower_mark_eV": -8.1, "upper_mark_eV": -7.3}, "Ge 4s": {"electrons_per_atom": 1.5, "centre_eV": -9.16, "lower_mark_eV": -10.9, "upper_mark_eV": -3.6}, "Ge 4p": {"electrons_per_atom": 3.4, "centre_eV": -3.29, "lower_mark_eV": -6.8, "upper_mark_eV": -0.7}}, "states_at_the_fermi_level_per_eV_per_atom": 0.51, "mean_states_per_eV_per_atom_in_ranges_from_the_fermi_level": {"−1.5 to 0 eV": 0.6, "−0.3 to 0 eV": 0.51, "0 to 0.3 eV": 0.51, "0 to 1.5 eV": 0.3}, "shares_at_the_fermi_level_percent": {"Rh 4d": 36, "Ge 4p": 35, "Ca 3d": 15, "Ge 4s": 4, "Zn 3d": 1, "the rest": 9}, "states_at_the_fermi_level_per_eV_per_atom_of_its_element": {"Ca 3d": 0.39, "Rh 4d": 0.91, "Zn 3d": 0.024, "Ge 4s": 0.047, "Ge 4p": 0.45}}, "ground_state": {"method": "r²SCAN", "program": "our DFT code", "energy_above_hull_meV_per_atom": 71, "magnetic_order": "none"}, "notes_on_the_results": {"notes": ["Within 1.5 eV of the Fermi level the density of states, per eV and atom and averaged over about 0.1 eV, is highest (0.87) at −1.20 eV. It stays above half of that from −1.58 to +0.28 eV, which reaches beyond those 1.5 eV. Within 1.5 eV of the Fermi level it is lowest (0.21) at the upper end of that range."]}, "run_times": {"this_property": ["Our DFT code, r²SCAN single point with density of states, 2 runs (5 atoms, 9×9×9 k-mesh, 17×17×17 k-mesh for the density of states): 46 to 47 s each on 4 vCPUs (AMD EPYC).", "Of these, the runs added for the analysis of the shells (methods run: r²SCAN) used 3.1 vCPU-minutes.", "Of these, the runs added for the analysis of the Fermi level (methods run: r²SCAN) used 3.1 vCPU-minutes.", "A calculation may also rest on runs that weren't added for it."]}}